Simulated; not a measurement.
{"formula": "AgMn3Cr8S16", "space_group": "R3m", "property": "surface energy and work function", "of": {"face": "(1 0 -1 4)", "terminations": ["Mn (out of AgMn), with 4 S at 1.16 Å and 4 Cr at 1.28 Å beneath it as cut", "Ag (out of AgMn), with 4 S at 1.16 Å and Cr4S4 at 1.34 Å beneath it as cut"]}, "method": {"name": "r²SCAN on a slab", "program": "dft", "known_error": "In our r²SCAN tests on four faces of Fe and Ni, work functions were 0.25 to 1.0 eV too low, and Fe's mean surface energy matched measurement; other magnets' are untested."}, "notes": ["The slab was started in the crystal's magnetic order, and no other was tried at the face.", "The surface stress is rough: in our test on one face of a metal, it went from 0.8 to 1.9 N/m with the mesh and the thickness.", "The moments are sizes, for each element's outermost atoms, however deep those lie. Each is within a sphere whose radius is about 0.4 of its atom's shortest bond, so a change in that bond at the face changes the value by that alone.", "The cut shares one plane's atoms unevenly between the two sides, and a face that ends in a whole plane can have very different values.", "The cut breaks 7.8 Cr–S (2.42 to 2.45 Å), 1.9 Ag–S (2.45 Å) and 1.9 Mn–S (2.38 Å) bonds per nm², for the two new faces together.", "The slab's two sides differ, so its energy and stress are their means, and any pair of numbers is in the order of the terminations.", "The slab is bare and stoichiometric. A learned potential (PET-OMat) chose its cut and starting positions, from which r²SCAN relaxed it, with its middle held. A reconstruction may have been missed, and no other thickness was tried.", "The remaining notes are on the crystal's structure and ground state.", "Without a U, r²SCAN can turn an insulating sulfide or selenide with moments into a metal, as r²SCAN did GaV₄S₈ in our tests, though most such metals had no gap in HSE06 either.", "r²SCAN can give a metal moments that are too large, or that the real one lacks, and can choose the wrong order."], "caution": "Some of these results are doubtful; see the notes after them.", "structure": {"cell": {"a": 7.162, "c": 35.079}, "sites": [["Ag", "3a", 0, 0, 0.0001], ["Mn", "3a", 0, 0, 0.1252], ["Mn", "3a", 0, 0, 0.5006], ["Mn", "3a", 0, 0, 0.6257], ["Cr", "3a", 0, 0, 0.3141], ["Cr", "3a", 0, 0, 0.8126], ["Cr", "9b", 0.1651, 0.8349, 0.3961], ["Cr", "9b", 0.1661, 0.8339, 0.8961], ["S", "3a", 0, 0, 0.1931], ["S", "3a", 0, 0, 0.4332], ["S", "3a", 0, 0, 0.6935], ["S", "3a", 0, 0, 0.9302], ["S", "9b", 0.1522, 0.8478, 0.2695], ["S", "9b", 0.1524, 0.8476, 0.7695], ["S", "9b", 0.181, 0.819, 0.5227], ["S", "9b", 0.1853, 0.8147, 0.0241]], "relaxed_in": "r²SCAN", "starting_structure": "a guess, made by putting other elements into another crystal's structure, and relaxing or resizing it with learned potentials", "slab": {"atoms": 84, "thickness_A": 15.2, "surface_cell": {"a": 7.16, "b": 14.32, "gamma": 90.0}}}, "values": {"mean_surface_energy_J_per_m2": 0.76, "work_function_eV": [5.43, 5.23], "mean_tensile_surface_stress_averaged_over_directions_N_per_m": 0.0, "outer_atoms_move_out_from_slab_middle_A": [{"Mn": -1.69}, {"Ag": -0.43}], "moment_within_spheres_of_topmost_atoms_μB": [{"Mn": 4.0, "Cr": 2.77}, {"Mn": 4.06, "Cr": 2.71}], "their_moment_within_spheres_in_the_crystal_μB": [{"Mn": 4.08, "Cr": 2.83}, {"Mn": 4.11, "Cr": 2.84}]}, "ground_state": {"method": "r²SCAN", "program": "dft", "energy_above_hull_meV_per_atom": 0, "magnetic_order": "ferromagnetic"}, "notes_on_the_results": {"notes": ["Relaxing forms new Mn–S bonds of 2.60 Å in place of severed ones.", "It moves Mn atoms by up to 1.7 Å, so the values are of a face that has rearranged, and may no longer end as it was cut.", "Another cut of this face gives 0.74 J/m², as the mean of its two sides.", "The remaining notes are on the crystal's structure and ground state.", "The Mn ions lie on a symmetry axis and, by a rough count from the net moment, may have their d level partly filled, and no run started from a Jahn–Teller distortion that alternates from ion to ion. So r²SCAN could have missed a gap that needs such a distortion, or an order of the orbitals or charges.", "The ground state's Fermi level lies about 0.2 eV below a gap of about 1.1 eV, with 1 hole between them for every 28 atoms."]}, "run_times": {"this_property": ["The learned potential PET-OMat, first guess at the structure, which DFT may not use (28 atoms): 8 s on 4 vCPUs (Intel Xeon).", "The learned potential PET-OMat, screening and relaxations of candidate slabs, 4 runs: from 75 s (at most 96 atoms, 1 face) to 5.5 min (at most 96 atoms, 9 faces) on 16 vCPUs (AMD EPYC), summing to 14 min.", "r²SCAN relaxation in a fixed cell, 7 runs (spin-polarised, cell with vacuum): from 78 s (28 atoms, 36 k-points, 5 steps) to 10 min (84 atoms, 18 k-points, 10 steps) on 16 vCPUs, summing to 34 min.", "r²SCAN single point, 11 runs (spin-polarised): from 24 s (28 atoms, 64 k-points, cell with vacuum) to 13 min (56 atoms, 40 k-points, cell with vacuum) on 16 vCPUs, summing to 56 min.", "r²SCAN single point (56 atoms, 240 k-points, spin-polarised): 3.9 min on 32 vCPUs (AMD EPYC).", "r²SCAN single point with band energies (56 atoms, 40 k-points, bands at 17 k-points, spin-polarised, cell with vacuum): 8.6 min on 16 vCPUs (Intel Xeon).", "Together these used 32 vCPU-hours.", "These runs were for 7 cuts of its faces together."]}}